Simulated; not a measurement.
{"formula": "BaAlGe", "space_group": "P-6m2", "property": "electric field gradients and quadrupole couplings", "method": {"name": "r²SCAN", "program": "dft", "known_error": "In our tests on 74 crystals, 83 quadrupole couplings of various elements lay typically 10% from the measured ones, and within 25% four times in five, though small ones can be far off."}, "notes": ["The gradients are for atoms at rest. Vzz is the tensor's principal value of largest size. A coupling is the size of eQVzz/h, for the isotope's tabulated quadrupole moment Q (Stone, IAEA, INDC(NDS)-0833, 2021)."], "caution": "Some of these results are doubtful; see the notes after them.", "values": {"sites": {"Ba": {"Vzz_1e21_V_per_m2": -0.34, "asymmetry": 0.0, "isotope": "137Ba", "quadrupole_coupling_size_MHz": 1.92, "highest_NQR_line_MHz": 0.959}, "Al": {"Vzz_1e21_V_per_m2": -0.1, "asymmetry": 0.0, "Vzz_axis": "along c", "isotope": "27Al", "quadrupole_coupling_size_MHz": 0.369, "highest_NQR_line_MHz": 0.111}, "Ge": {"Vzz_1e21_V_per_m2": -0.82, "asymmetry": 0.0, "isotope": "73Ge", "quadrupole_coupling_size_MHz": 3.89, "highest_NQR_line_MHz": 0.648}}}, "structure": {"cell": {"a": 4.352, "c": 5.207}, "sites": [["Ba", "1a", 0, 0, 0], ["Al", "1d", "1/3", "2/3", 0.5], ["Ge", "1f", "2/3", "1/3", 0.5]], "relaxed_in": "r²SCAN", "starting_structure": "a calculated one from the Materials Project"}, "ground_state": {"method": "r²SCAN", "program": "dft", "energy_above_hull_meV_per_atom": 0, "magnetic_order": "none"}, "notes_on_the_results": {"notes": ["By Löwdin's projections, Al's p orbital along the axis of Vzz holds 0.83 electrons, and the two across it 0.65 each on average. These counts move charge from anions to cations, so they compare only between sites with like neighbours, and to about 0.03 electron. So small an imbalance says little about the gradient.", "At Ba and Ge, a coarser mesh of k-points may change the gradient by up to a quarter, or by 0.04 × 10²¹ V/m² where it is small."]}, "run_times": {"this_property": ["r²SCAN single point with electric field gradients (3 atoms, 14,872 k-points): 10 s on 16 vCPUs (AMD EPYC).", "r²SCAN single point with electric field gradients (3 atoms, 5,776 k-points): 11 s on 4 vCPUs (AMD EPYC).", "r²SCAN single point (3 atoms, 2,925 k-points): 10 s on 4 vCPUs (AMD EPYC).", "Together these used 4.1 vCPU-minutes."]}}